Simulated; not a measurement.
{"formula": "Fe2V(PO4)3", "space_group": "C2/c", "property": "Bader charges", "method": {"name": "r²SCAN+U (U = 2.5 eV on Fe and 1 eV on V), with Bader's analysis of the density", "program": "our DFT code", "known_error": "In our tests on over 100 crystals, our DFT code's and VASP's mean charges of an element differed by 0.01 e in the median, and by about 0.3 e at most, in perchlorates, where our DFT code's match a calculation with all the electrons."}, "notes": ["A Bader charge is not an oxidation state: in a salt it's usually smaller, and in an alloy it also counts how the atoms share the space.", "Our own script averages the atoms' charges, and gives any maximum of the density on a bond between two like atoms of a non-metal or metalloid to those atoms.", "The remaining notes are on the crystal's structure and ground state.", "The crystal's structure is within 0.1 Å of space group R-3c.", "In our tests on oxides, the gap in r²SCAN with a U missed measured ones by 0.5 eV on average, and was about as often too wide as too narrow.", "r²SCAN+U can choose the wrong magnetic order, or give one to a crystal that really has none.", "With a U, an order of the d orbitals can distort a crystal far more than it really does."], "caution": "The crystal's structure or ground state is in some doubt; see the notes after the results.", "structure": {"cell": {"a": 14.229, "b": 8.574, "c": 8.395, "beta": 123.54}, "sites": [["Fe", "8f", 0.1046, 0.25, 0.1485], ["V", "4c", 0.25, 0.25, 0], ["P", "4e", 0, 0.548, 0.25], ["P", "8f", 0.1499, 0.1002, 0.5477], ["O", "8f", 0.0343, 0.1405, 0.5032], ["O", "8f", 0.0553, 0.4491, 0.1752], ["O", "8f", 0.0955, 0.3438, 0.9043], ["O", "8f", 0.165, 0.1576, 0.393], ["O", "8f", 0.1747, 0.079, 0.0621], ["O", "8f", 0.2341, 0.1702, 0.7491]], "relaxed_in": "r²SCAN+U (U = 2.5 eV on Fe and 1 eV on V)", "starting_structure": "a calculated one from the Materials Project"}, "values": {"mean_charges_e": {"Fe": 2.04, "V": 2.08, "P": 3.9, "O": -1.49}, "mean_basin_volumes_Å3": {"Fe": 7.6, "V": 9.0, "P": 2.8, "O": 14.9}}, "ground_state": {"method": "r²SCAN+U", "program": "our DFT code", "energy_above_hull_meV_per_atom": 37, "magnetic_order": "antiferromagnetic", "kind_of_order_is_decided_in_this_method": false}, "notes_on_the_results": {"notes": ["The remaining notes are on the crystal's structure and ground state.", "The crystal's relaxation began in space group R-3c with 36 atoms in the primitive cell, and didn't keep that symmetry.", "The magnetic order is undecided, since the lowest states are too close to rank with confidence.", "The gap depends on the order: in r²SCAN+U and on the same k-points, another state, with a net moment of 2.0 μB per formula unit, has a gap that is 0.17 eV narrower."]}, "run_times": {"this_property": ["Our DFT code, r²SCAN+U single point with Bader charges (36 atoms, 105 k-points, spin-polarised): 2.2 min on 16 vCPUs (AMD EPYC)."]}}